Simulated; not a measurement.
{"formula": "MoNi12Sb3", "space_group": "P4/mmm", "property": "magnetic ground state among collinear orders", "method": {"name": "r²SCAN", "program": "dft", "known_error": "On metals with no moment on V to Ni or in an f shell in our tests, it told rightly whether a magnet has a net moment or is an antiferromagnet in 4 of 7, gave moments to 7 of 18 that have no magnetic order, and made weak magnets' moments several times too large. Its competing phases and elements may have used any of our builds. Put on one zero, their energies agreed within 0.13 meV per atom in nine of ten, but about one magnetic run in fifty ended in another state."}, "notes": ["The moments are spins alone, and a site's is that within a sphere whose radius is about 0.4 of its atom's shortest bond.", "A label such as Ni1 counts that element's sites, in the structure's order.", "The values with spin–orbit coupling rest on a further run, with no atom moved and the spins started along c. All the others leave it out.", "The polarisation is averaged over about 0.1 eV.", "Moments that are too large can reverse the polarisation's sign, as they do in iron.", "In our tests r²SCAN made most magnetic metals' net moments too large, a few by over half. A weak moment can be several times too large, and even a large one may not be real."], "caution": "Some of these results are doubtful; see the notes after them.", "values": {"magnetic_order": "ferromagnetic", "kind_of_order_is_decided_in_this_method": true, "net_moment_μB_per_formula_unit": 2.71, "magnetisation_T": 0.16, "site_moments_μB": {"Mo": 0.41, "Ni1": 0.05, "Ni2": 0.18, "Ni3": 0.24, "Ni4": 0.14, "Ni5": 0.25}, "spin_polarisation_at_fermi_level_percent": 7, "with_spin_orbit": {"sizes_of_spin_moments_μB": {"Mo": 0.42, "Ni": {"from": 0.04, "to": 0.24}}, "net_spin_moment_μB_per_formula_unit": 2.64}, "without_it_on_the_same_k_points": {"sizes_of_spin_moments_μB": {"Mo": 0.43, "Ni": {"from": 0.04, "to": 0.25}}, "net_spin_moment_μB_per_formula_unit": 2.71}, "list_of_orders": [{"order": "parallel spins", "energy_meV_per_magnetic_atom": 0}, {"order": "no moments", "energy_meV_per_magnetic_atom": 5.1}]}, "structure": {"cell": {"a": 3.668, "c": 14.714}, "sites": [["Mo", "1a", 0, 0, 0], ["Ni", "1c", 0.5, 0.5, 0], ["Ni", "1d", 0.5, 0.5, 0.5], ["Ni", "2h", 0.5, 0.5, 0.2463], ["Ni", "4i", 0, 0.5, 0.1171], ["Ni", "4i", 0, 0.5, 0.3735], ["Sb", "1b", 0, 0, 0.5], ["Sb", "2g", 0, 0, 0.2474]], "relaxed_in": "r²SCAN", "starting_structure": "a calculated one from the Alexandria database"}, "ground_state": {"method": "r²SCAN", "program": "dft", "energy_above_hull_meV_per_atom": 62}, "notes_on_the_results": {"notes": ["By their coarse meshes of k-points, the list's energies can be several meV off.", "DFT often gives a metal weak moments that the real one lacks, so this one's may not be real.", "This is the lowest state found from 54 collinear starts. The list's distances and energies, per magnetic atom, are from rougher runs with fewer k-points, on the structure relaxed from parallel spins. With the full k-points, and relaxed only where that promised a gain, the best other state lies 4.5 meV per magnetic atom higher. The atoms that count as magnetic here are all of the Mo and half of the Ni."]}}